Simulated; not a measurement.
{"material": "AuSn₄ with Co on 1 of 4 Au sites and Pb on 2 of 16 Sn sites", "family": "alloyed compounds of solder joints and wire bonds", "design": {"compound": "AuSn4", "pad_additive": "Co", "pad_percent": 20, "solder_additive": "Pb", "solder_percent": 10}, "formula": "Au3CoSn14Pb2", "started_from": "a measured structure of the plain compound (Journal of the Less Common Metals, 1984; Crystallography Open Database 1510307)", "space_group_of_that_start": "Aea2", "method": "r²SCAN, at 0 K, with the cell and atoms relaxed and without spin–orbit coupling", "check_against_measurements": {"summary": "For plain compounds the change of volume passed its check against diffraction, where differences between two missed by 1.6 percentage points (root mean square, 106 crystals), or 2.1 for those of Fe and Co (19). So did an additive's effect on it in alloys without Fe or Co, missing by 0.8 in 10 series. The heat was compared with calorimetry on 52 crystals, and on 11 additions, whose effects it missed by 3.7 kJ for each mole of atoms, against a bar of 2.5, and the energy above rivals is unchecked.", "properties": {"change of volume": {"bar": "missed, with an error in an additive's effect of 1.01 percentage points in alloys with Fe or Co, the only ones that missed, against a bar of 1 and 1.7 for predicting no change", "least_change_taken_as_resolved": "2.2 percentage points"}, "heat of reaction": {"bar": "missed, with an error in a change of 11 kJ for each mole of atoms, against a bar of 8 and 27 for predicting no change", "least_change_taken_as_resolved": "11.1 kJ/mol of atoms"}}}, "warnings": "The compound is in the lowest of the ordered structures that were tried, which isn't always the one that is known, and it may form only when hot or under pressure. Most measured compounds of Cu, Ni, Fe and Co give out more heat than is calculated, so a positive heat needn't mean that one doesn't form. The rivals are the elements and a list of binary compounds, calculated in the same way, with no solid solutions or ternary compounds. Phonons aren't tested.", "volume_change_on_forming_from_the_solid_elements_percent": -1.72, "heat_of_formation_kJ_per_mole_of_atoms": -5.15, "energy_above_its_rivals_kJ_per_mole_of_atoms": 2.41, "rivals_lowest_mixture_by_shares_of_the_atoms": {"Sn": 0.35, "Pb": 0.1, "AuSn2": 0.45, "CoSn": 0.1}, "largest_move_of_an_atom_on_relaxing_angstrom": 0.26, "largest_strain_of_the_cells_shape_percent": 0.8, "passes_the_test_of_stability": true, "test_of_stability": "On relaxing, no atom moves by over 0.6 Å and the cell's shape strains by at most 12%. The crystal also lies at most 5 kJ for each mole of atoms above its rivals, or, if the compound without additives already lies above its own rivals, at most 5 kJ more than that.", "volume_cubic_angstrom_per_atom": 25.132, "density_g_per_cm3": 9.006, "structure_before_relaxing": {"cell_angstrom": [[6.7341, 0.0, 0.0], [3.1855, 8.6952, 0.0], [3.1855, -1.161, 8.6174]], "symbols": ["Au", "Au", "Pb", "Sn", "Sn", "Sn", "Pb", "Sn", "Sn", "Sn", "Au", "Co", "Sn", "Sn", "Sn", "Sn", "Sn", "Sn", "Sn", "Sn"], "fractional_positions": [[0.0, 0.0, 0.0], [0.0, 0.5, -0.0], [0.2416, 0.1913, 0.0274], [0.2416, 0.6879, 0.8518], [0.2416, 0.5274, 0.1913], [0.2416, 0.3518, 0.6879], [0.7182, 0.48695, 0.31815], [0.7182, 0.65395, 0.82275], [0.7182, 0.31815, 0.98695], [0.7182, 0.82275, 0.15395], [0.0, 0.5, 0.5], [0.0, -0.0, 0.5], [0.2416, 0.6913, 0.5274], [0.2416, 0.1879, 0.3518], [0.2416, 0.0274, 0.6913], [0.2416, 0.8518, 0.1879], [0.7182, 0.98695, 0.81815], [0.7182, 0.15395, 0.32275], [0.7182, 0.81815, 0.48695], [0.7182, 0.32275, 0.65395]]}, "structure_after_relaxing": {"cell_angstrom": [[6.6817, -0.0171, -0.0195], [3.1389, 8.7014, 0.0129], [3.1389, -1.149, 8.6252]], "symbols": ["Au", "Au", "Pb", "Sn", "Sn", "Sn", "Pb", "Sn", "Sn", "Sn", "Au", "Co", "Sn", "Sn", "Sn", "Sn", "Sn", "Sn", "Sn", "Sn"], "fractional_positions": [[-0.02425, 0.00193, 0.00381], [-0.01608, 0.51238, -0.00434], [0.26531, 0.18404, 0.02059], [0.2424, 0.69632, 0.85382], [0.23749, 0.52559, 0.18964], [0.25042, 0.35417, 0.68761], [0.70254, 0.48745, 0.324], [0.72544, 0.65421, 0.81171], [0.73035, 0.3184, 0.98246], [0.71741, 0.82043, 0.15387], [-0.00791, 0.50423, 0.50611], [-0.01608, 0.00228, 0.50576], [0.21879, 0.71623, 0.53246], [0.23312, 0.17546, 0.36915], [0.23108, 0.02656, 0.67815], [0.22197, 0.86173, 0.21338], [0.74905, 0.97557, 0.79181], [0.73473, 0.13888, 0.33258], [0.73674, 0.82989, 0.48149], [0.74587, 0.29466, 0.64631]]}, "additives_sites": "One ordered arrangement, the lowest that the learned potential PET-MAD found on relaxing candidates. It also gave the starting volume.", "run_times": ["search of arrangements with the learned potential PET-MAD (20 atoms): 75 s on 16 vCPUs (AMD EPYC).", "r²SCAN relaxation of the cell, 2 runs (20 atoms): 1,806 to 4,356 s each on 16 vCPUs (Intel Xeon).", "r²SCAN bands in the DFT code (20 atoms): 275 s on 16 vCPUs (Intel Xeon)."]}